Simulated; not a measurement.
{"formula": "MgGa12", "space_group": "Im-3", "property": "electric field gradients and quadrupole couplings", "method": {"name": "r²SCAN", "program": "dft", "known_error": "In our tests on 74 crystals, 83 quadrupole couplings of various elements lay typically 10% from the measured ones, and within 25% four times in five, though small ones can be far off."}, "notes": ["The gradients are for atoms at rest. Vzz is the tensor's principal value of largest size. A coupling is the size of eQVzz/h, for the isotope's tabulated quadrupole moment Q (Stone, IAEA, INDC(NDS)-0833, 2021)."], "values": {"sites": {"Mg": {"Vzz_1e21_V_per_m2": 0.0}, "Ga": {"Vzz_1e21_V_per_m2": 1.79, "asymmetry": 0.4, "Vzz_axis": "along ⟨110⟩", "isotope": "69Ga", "quadrupole_coupling_size_MHz": 7.39, "highest_NQR_line_MHz": 3.79}}}, "structure": {"cell": {"a": 7.781}, "sites": [["Mg", "2a", 0, 0, 0], ["Ga", "24g", 0, 0.2014, 0.3091]], "relaxed_in": "r²SCAN", "starting_structure": "a calculated one, made by putting other elements into a structure from the Materials Project or the Crystallography Open Database and relaxing it with the learned potential PET-OMat"}, "ground_state": {"method": "r²SCAN", "program": "dft", "energy_above_hull_meV_per_atom": 107, "magnetic_order": "none"}, "notes_on_the_results": {"notes": ["By Löwdin's projections, Ga's p orbital along the axis of Vzz holds 0.60 electrons, and the two across it 0.65 each on average. These counts move charge from anions to cations, so they compare only between sites with like neighbours, and to about 0.03 electron. In our tests an imbalance of under 0.2 electron followed the gradient poorly."]}, "run_times": {"this_property": ["r²SCAN single point with electric field gradients (13 atoms, 864 k-points): 5 s on 16 vCPUs (AMD EPYC).", "r²SCAN single point with electric field gradients (13 atoms, 8×8×8 k-mesh): 18 s on 4 vCPUs (Intel Xeon).", "r²SCAN single point (13 atoms, 8×8×8 k-mesh): 30 s on 4 vCPUs (Intel Xeon).", "Together these used 4.5 vCPU-minutes."]}}